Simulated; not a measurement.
{"what": "Modifying a surface, as before an etch: added HCl, on bare monoclinic HfO₂(-111)", "coverage": "9 HCl molecules in the cell, which is 6.9 per nm², or 3 for each (1×1) cell of the unreconstructed face", "series": "The coverage changes, through 1, 2, 4, 7, 9 and 14 in the cell.", "method": "Plane-wave PAW DFT in our DFT code, with a smooth cutoff centred on 570 eV, a Γ-centred 2×2 mesh, a dipole correction, and Gaussian smearing of 0.02 eV, extrapolated to zero. Slabs and gases were relaxed in r²SCAN+rVV10. RPBE, rev-vdW-DF2 and HSE06 are single points on the r²SCAN+rVV10 structures and lattice, and of those only rev-vdW-DF2 has dispersion. The cell keeps the untreated lattice, so a modified layer can be strained. Energies have no zero-point, thermal or spin–orbit terms, and none is a barrier. Each slab's energy had a search for lower electronic states, spin-polarised ones included (a lighter one in HSE06). Each gas is the lowest of a few shapes, in each functional's own lowest spin, which needn't be the measured ground state.", "starting_surface": "Hf₃₆O₇₂, over 131.0 Å². The slab was cut from the bulk crystal, with 3 trilayers, of which the lowest is held. Its back is bare and relaxed.", "search": "Basin hopping with short anneals, on the learned potentials PET-MAD-XS and PET-MAD-S (1.6), which have no spin, tried 23,593 structures, with the added atoms on the surface, in its bonds and beneath it. From the lowest, 400 more were tried on another learned potential. The lowest structures on like materials, at a neighbouring coverage (after a further search) and with other added elements were also tried here, first on a learned potential. The structure shown was missed by this coverage's own search, and made from the lowest on a material with other elements of the same groups. The surface's own atoms could move, but none was added or lost. A structure didn't count if a molecule had come off (but for a hydride that hydrogen bonds hold), if two like added atoms had bonded, if one lay among the held atoms, or if it stood over 6 Å above the starting top. DFT calculated 21 of them and relaxed 14, with PET-MAD-S choosing the optimiser's steps. The lowest in this cell needn't be the real surface's form, nor one that it can reach.", "known_errors": "This surface's values haven't been checked against measurements. On elemental metals, r²SCAN+rVV10 overbound 14 measured adatoms by a mean 12% of their bonds (0.41 eV), and RPBE erred by 5%. Against nine measured enthalpies of reactions among main-group gases, the bare electronic energies were off by a mean 2% (0.16 eV) in r²SCAN+rVV10, 8% in RPBE, 5% in rev-vdW-DF2 and 2% in HSE06. Against four of tungsten's fluorides, which also lack spin–orbit coupling, r²SCAN+rVV10 overbound by a mean 7% (0.9 eV). Removal energies haven't been checked against measurements, and aren't etch rates. They can jump by several eV between coverages, with how well the hole heals. Of about 1,600 whose remaining atoms another calculation also reached, a fifth were over 10% lower with the rest in its lowest known form. RPBE's removal energies can be far below the others'. In one test each on Si, TiN and HfO₂, relaxing the slabs in RPBE at its own volume raised them by 1, 5 and 19% (up to 0.65 eV), which closed under a fifth of that difference. A second search, twice as hard and from another seed, ended over 0.05 eV a cell above or below the first in 3 of 78 plain overlayers, and in 33 of 76 rebuilt layers. Those 33 differed by a median 3% of the mean reaction energy (0.04 eV), and four by over 10%. On the same structures and one k-point, VASP differed from our DFT code by a mean 0.7% in both 173 reaction energies (0.01 eV) and 100 removal energies (0.03 eV). Lower structures can still have been missed. A rebuilt layer's shift of levels depends on the structure that its search ended in, which all the methods share. In 76 such layers a second search moved it by a mean 22% (0.24 eV) in r²SCAN+rVV10, and by up to 2 eV, with a change of sign. It moved 78 plain overlayers' shifts by a mean 4%, and seven of those by 0.05 to 0.5 eV.", "lowest_structure_in_r²SCAN+rVV10": "Back bonds broken in the cell: 6. Added atoms that lie beneath a neighbour, other than H on N, O or a halogen: 0. Still whole: 0 of the 9 HCl. New bonds among the surface's own atoms: 3 Hf–O. Formed, and still on the surface: 3 H₂O (3 bonded to an atom of the surface).", "reaction_energies_eV (negative is downhill)": [{"reaction": "HCl(g) → HCl(surface, split or whole)", "mean_from_the_starting_surface": {"r²SCAN+rVV10": -1.54, "RPBE": -0.65, "rev-vdW-DF2": -1.3, "HSE06": -1.2}, "methods_on_its_sign": "they agree", "mean_from_7_to_9_in_the_cell": {"r²SCAN+rVV10": -0.78, "RPBE": 0.21, "rev-vdW-DF2": -0.56, "HSE06": -0.43}}], "taking_off_an_atom": {"about": "The energy to take one atom of the surface into the gas, alone or with ligands from within 5 Å. PET-MAD-S ranked up to 12 unlike atoms that have enough within that reach, mostly with only their own and the nearest others, and DFT relaxed what the easiest of those left behind. That had no further search, so each value is an upper bound on its reaction's energy in this cell. A lone atom was taken from a modified site. Bonds and moves are net changes, since a like atom can drop into the hole. Only these products were tried.", "from_this_surface": [{"leaves_as": "HfCl₄(g)", "its_unpaired_electrons_in_r²SCAN+rVV10": 0, "energy_eV": {"r²SCAN+rVV10": 5.49, "RPBE": 1.25, "rev-vdW-DF2": 4.58, "HSE06": 3.82}, "methods_on_the_sign": "they agree", "bonds_cut": {"Hf–O": 6, "Hf–Cl": 3}, "its_ligands": "It had 1 of its 4 ligands, and took 3 from other atoms.", "atoms_tried": 4, "largest_move_of_the_rest_Å": 2.03, "with_the_rest_in_its_lowest_known_form": {"about": "Another calculation reached a lower structure of the remaining atoms, by taking HfCl₄ off the surface with added HCl (9 in the cell), in another structure of that surface. Getting there from this one may take several hops, which weren't calculated.", "energy_eV": {"r²SCAN+rVV10": 4.89, "RPBE": 0.63, "rev-vdW-DF2": 4.02, "HSE06": 3.16}}}, {"leaves_as": "H₂O(g)", "its_unpaired_electrons_in_r²SCAN+rVV10": 0, "energy_eV": {"r²SCAN+rVV10": 1.41, "RPBE": 0.71, "rev-vdW-DF2": 1.25, "HSE06": 1.12}, "methods_on_the_sign": "they agree", "bonds_cut": {"Hf–O": 1}, "its_ligands": "It had 2 of its 2 ligands already.", "atoms_tried": 6, "largest_move_of_the_rest_Å": 1.82}]}, "the_modified_layer": {"about": "All in r²SCAN+rVV10, as means over each group. For the surface's own atoms, two numbers are the values before and after the modification. Bonds are judged by distance. A back bond joins two of the starting surface's atoms, other than H and terminal groups, and counts as broken once it's 25% longer or another atom has gone into it. ICOHP (more negative for a stronger covalent bond, and not a bond energy) and the bond order ICOBI come from our DFT code's own, still provisional projection, and compare only between bonds of the same elements. Bader's charges are left out where their basins are in doubt. Löwdin's depend on the projection, and show only trends.", "added_atoms": [{"atoms": "6 Cl, bonded to 1 Hf", "height_over_those_Å": 2.47, "Bader_charge_e": -0.68, "Löwdin_charge_e": -0.39, "Cl–Hf": {"length_Å": 2.543, "ICOHP_eV": -3.82, "ICOBI": 0.6}}, {"atoms": "3 Cl, bonded to 2 Hf", "height_over_those_Å": 1.77, "Bader_charge_e": -0.66, "Löwdin_charge_e": -0.23, "Cl–Hf": {"length_Å": 2.547, "range_Å": [2.48, 2.61], "ICOHP_eV": -3.63, "ICOBI": 0.53}}, {"atoms": "9 H, bonded to 1 O", "height_over_those_Å": 0.6, "Bader_charge_e": 0.63, "Löwdin_charge_e": 0.39, "H–O": {"length_Å": 0.992, "ICOHP_eV": -8.62, "ICOBI": 0.68}}], "lowest_and_highest_added_atom_over_the_starting_top_Å": [0.41, 1.58], "mean_distance_to_the_nearest_like_added_atom_Å": {"H": 1.8, "Cl": 3.28}, "the_surface's_atoms": [{"atoms": "6 Hf, bonded to 1 Cl of the added atoms", "rise_Å": -0.1, "Bader_charge_e": [2.69, 2.68], "change_of_Löwdin_charge_e": -0.1, "back_bonds_an_atom": {"before": 6.5, "kept": 6.0, "broken": 0.5}, "kept_back_bonds": {"to": "O", "length_Å": [2.168, 2.129], "ICOHP_eV": [-4.27, -4.5], "ICOBI": [0.529, 0.528]}}, {"atoms": "3 Hf, bonded to 2 Cl of the added atoms", "rise_Å": 0.07, "Bader_charge_e": [2.69, 2.67], "change_of_Löwdin_charge_e": -0.14, "back_bonds_an_atom": {"before": 6.0, "kept": 5.0, "broken": 1.0}, "kept_back_bonds": {"to": "O", "length_Å": [2.171, 2.114], "ICOHP_eV": [-4.33, -4.64], "ICOBI": [0.541, 0.55]}}, {"atoms": "3 O, bonded to 1 H of the added atoms", "rise_Å": 0.0, "Bader_charge_e": [-1.39, -1.35], "change_of_Löwdin_charge_e": 0.09, "back_bonds_an_atom": {"before": 3.0, "kept": 3.0}, "kept_back_bonds": {"to": "Hf", "length_Å": [2.196, 2.232], "ICOHP_eV": [-4.36, -3.38], "ICOBI": [0.577, 0.376]}}, {"atoms": "3 O, bonded to 2 H of the added atoms", "rise_Å": 0.81, "Bader_charge_e": [-1.25, -1.27], "change_of_Löwdin_charge_e": 0.03, "back_bonds_an_atom": {"before": 2.0, "kept": 0.0, "broken": 2.0, "new": {"Hf": 1.0}}}], "broken_back_bonds_in_the_cell": 6}, "levels_eV": {"about": "The edges are the highest filled and lowest empty levels on the mesh, from the vacuum over the top face. The whole slab's are often states of its untreated back, so the upper half's take only levels with a third or more of their weight above about the starting slab's middle, and can jump by 1 eV or more as a level crosses that share. They are a thin slab's, which may be surface states, and aren't the bulk's ionisation energy or electron affinity.", "edges": {"r²SCAN+rVV10": {"before": {"whole_slab": [-6.84, -2.36], "upper_half": [-6.84, -2.36]}, "after": {"whole_slab": [-8.06, -4.03], "upper_half": [-8.06, -4.03]}}, "HSE06": {"before": {"whole_slab": [-7.53, -1.91], "upper_half": [-7.53, -1.91]}, "after": {"whole_slab": [-8.69, -3.66], "upper_half": [-8.69, -3.66]}}}, "rise_of_the_vacuum_level_over_the_held_atoms'_potential": {"r²SCAN+rVV10": 1.44, "RPBE": 1.46, "rev-vdW-DF2": 1.31, "HSE06": 1.52}}, "other_structures": {"others_that_r²SCAN+rVV10_relaxed_to_within_0.01_to_0.2_eV_a_cell": 4, "some_with_other_sites_or_bonds (which needn't be the next lowest)": [{"r²SCAN+rVV10_energy_above_this_one_eV_a_cell": 1.21, "added_atoms": "7 Cl bonded to 1 Hf; 7 H bonded to 1 O; 2 Cl bonded to 1 H and 1 Hf; 2 H bonded to 1 Cl. Broken bonds of the surface's own: 0."}]}, "structure": {"about": "Relaxed in r²SCAN+rVV10, in Cartesian Å, and without its 63 deepest atoms.", "cell": [[11.87, 0.0, 0.0], [-4.945, 11.033, 0.0], [0.0, 0.0, 28.0]], "added": ["Cl 9.79 3.62 12.36", "Cl -1.42 10.98 12.36", "Cl 4.19 7.30 12.36", "Cl 4.75 3.30 12.17", "Cl -0.86 6.98 12.17", "Cl 5.41 10.66 12.17", "H -3.08 9.97 12.07", "H 2.53 6.29 12.07", "H 8.13 2.62 12.07", "H 6.54 2.42 11.94", "H 7.20 9.78 11.94", "H 0.94 6.10 11.94", "Cl 0.68 2.59 11.30", "Cl 1.34 9.95 11.30", "Cl 6.95 6.27 11.30", "H 9.75 1.45 11.19", "H 4.14 5.13 11.19", "H -1.46 8.81 11.19"], "others": ["O -3.79 9.47 11.58", "O 1.81 5.79 11.58", "O 7.42 2.12 11.58", "O 9.63 1.60 10.22", "O 4.02 5.28 10.22", "O -1.58 8.96 10.22", "O -2.36 5.35 10.06", "O 3.24 1.67 10.06", "O 3.90 9.03 10.06", "Hf -0.64 10.97 9.94", "Hf -1.30 3.61 9.94", "Hf 4.97 7.29 9.94", "O 5.65 1.42 9.66", "O 0.05 5.10 9.66", "O 6.31 8.78 9.66", "Hf -1.12 6.88 9.63", "Hf 4.49 3.20 9.63", "Hf 5.15 10.55 9.63", "Hf 1.95 5.66 9.43", "Hf 7.56 1.98 9.43", "Hf -3.65 9.34 9.43", "O 6.48 3.80 9.42", "O 0.21 0.12 9.42", "O 0.87 7.48 9.42", "Hf 7.72 5.36 9.13", "Hf 1.45 1.68 9.13", "Hf 2.11 9.04 9.13", "O -3.14 7.42 8.84", "O 2.47 3.74 8.84", "O 8.08 0.07 8.84", "O 8.85 3.47 8.64", "O -2.36 10.83 8.64", "O 3.25 7.15 8.64", "O -0.25 2.67 8.38", "O 0.41 10.02 8.38", "O 6.01 6.35 8.38", "O -1.10 6.59 7.59", "O 4.50 2.91 7.59", "O 5.16 10.26 7.59", "O -3.99 9.28 7.25", "O 1.62 5.60 7.25", "O 7.22 1.93 7.25", "O 8.06 5.50 7.05", "O 1.79 1.82 7.05", "O 2.45 9.18 7.05"]}, "run_times": ["r²SCAN+rVV10 relaxation of the starting surface in our DFT code, with other functionals' single points (108 atoms): 774 s on 16 vCPUs (AMD EPYC).", "r²SCAN+rVV10 relaxations of a gas in our DFT code, with other functionals' single points, 3 runs (2 to 5 atoms): 191 to 800 s each on 8 vCPUs (AMD EPYC).", "relaxations with the treatment undone, on the learned potential PET-MAD-S (1.6): 44 s on 16 vCPUs (AMD EPYC 9755).", "HSE06 single points in our DFT code, from r²SCAN+rVV10's states (108 atoms): 64 s on one H200.", "basin hopping on the learned potentials PET-MAD-XS and PET-MAD-S (1.6), 5 runs (126 atoms): 3,397 to 5,157 s each on 16 vCPUs (AMD EPYC).", "random changes to structures, with no calculation, 2 runs: 7 to 10 s each on 4 vCPUs (AMD EPYC).", "relaxations with a learned potential, and not DFT, 5 runs (126 atoms): 1 to 38 s each on one shared H100.", "r²SCAN+rVV10 relaxations of a coverage's candidates in our DFT code, with other functionals' single points, 2 runs (126 atoms): 1,672 to 3,814 s each on 16 vCPUs (AMD EPYC, AMD EPYC 9755).", "r²SCAN+rVV10 relaxations of the surfaces that products leave behind, in our DFT code, with other functionals' single points (121 atoms): 4,464 s on 16 vCPUs (AMD EPYC 9755).", "HSE06 single points in our DFT code, from r²SCAN+rVV10's states (126 atoms): 163 s on one H100."]}